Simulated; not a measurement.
{"property": "adsorption energy", "adsorbate": "C2H4", "adsorbate_name": "ethylene", "adsorbate_formula": "C2H4", "surface": "bare C54-TiSi₂(001)", "series": ["Adsorption of the C2 hydrocarbons on bare C54-TiSi₂(001), changing the order of the C–C bond", "Adsorption of C2H4 on bare silicides and aluminides, changing the compound"], "definition": "The energy of the slab with one adsorbate, less those of the relaxed clean slab and the free adsorbate, so that a negative one means binding. It has no zero-point, thermal or spin–orbit term.", "method": "Plane-wave PAW DFT, with a dipole correction and Gaussian smearing of 0.2 eV, extrapolated to none. r²SCAN+rVV10 relaxed the slabs at a cutoff of 570 eV with a shifted 2×2 mesh, and their energies are single points with a Γ-centred 3×3 mesh. rev-vdW-DF2, vdW-DF2, optB88-vdW and RPBE each relaxed the lowest structure and its references again, with no search of its own (so a looser form may be lower in it) and with the slab scaled to its own lattice, at 510 eV (570 for vdW-DF2 and optB88-vdW). The free adsorbate is in a box, at Γ with 0.01 eV of smearing. The DFT code's cutoffs are the middle of a smooth edge, and its single points have its search for lower electronic states. The slab's runs have no spin.", "slab": "The slab was cut from the bulk crystal, with 4 atomic layers. The lowest 2 are held at the bulk's places. Its cell has 32 Ti and 64 Si, and one adsorbate on one side, which is 0.64 per nm².", "search": "The learned potential PET-MAD with D3 and another learned potential proposed poses from 208 starts and 48 further moves. DFT took a few steps in 9 trials, and went on to relax 2. The search was for the whole molecule, and didn't look for its reactions, whose products may lie much lower. Starts were put in contact, so a barrier may lie between the gas and a structure here.", "known_errors": "This sort of face wasn't checked against measurements. On others r²SCAN+rVV10 mostly bound small adsorbates too strongly, with mean errors of 23% for atoms, radicals and CO on bare metals, 31% for other molecules there and 41% on bare conducting compounds. Against the RPA on its own structures, on Cu, Ru, Mo and TiN, r²SCAN+rVV10 bound molecules more strongly by 0.42 eV on average (44%, in 38 cases), and atoms and radicals by 0.45 eV (12%, in 17). rev-vdW-DF2 did so by 21% and 13%. In 70 random cases, two searches that were at least as thorough as this one differed by over 0.05 eV in five (by up to 1.2 eV, or about 50%), and in a sixth only one of them found a minimum with the molecule whole. So a lower structure is missed in a few per cent or more. In 25 cases, 1.3 to 2 times the area moved the energy by 0.02 eV on average (1%), and 0.19 at most. On ten metallic faces two more held layers moved CO's and O's energies by 0.06 eV on average (2%), and by 0.13 at most.", "notes": ["This four-layer slab takes a slight (2×1) distortion, which is calculated and not a measured one.", "The energies here count from a higher, metastable form."], "adsorption_energy_eV": {"r²SCAN+rVV10": -1.64, "rev-vdW-DF2": -1.48, "vdW-DF2": null, "optB88-vdW": -1.46, "RPBE": -0.77}, "why_null": {"vdW-DF2": "The slab doesn't keep its form in that functional, where atoms of the clean one moved by up to 1.0 Å."}, "agreement": "The 4 functionals agree on the sign. They span 0.87 eV, or 53% of r²SCAN+rVV10's value.", "log10_of_the_desorption_rate_per_s": {"about": "Only an estimate, which takes the binding energy for the barrier. Its prefactor of 1e15 per second is assumed, and could be off by two or three powers of ten. Each 0.1 eV of error in the energy is about another, and r²SCAN+rVV10 mostly binds too strongly, so the true rate is probably higher, and may lie outside the range. A reaction may come first.", "150 °C": {"r²SCAN+rVV10": -5, "range_over_the_functionals": [-5, 6]}, "300 °C": {"r²SCAN+rVV10": 1, "range_over_the_functionals": [1, 8]}}, "in_r²SCAN+rVV10": {"geometry": {"about": "A bond here is a distance within 0.4 Å of the sum of two covalent radii, or 0.3 Å with H.", "binding": "2 of its C are each bonded to 1 Si and 1 Ti of the surface.", "bonds_to_the_surface": {"adsorbate C (which had bonds to 1 C and 2 H) to surface Si": {"ang": [1.96, 1.96], "bond_index_ICOBI": [0.74, 0.74]}, "adsorbate C (which had bonds to 1 C and 2 H) to surface Ti": {"ang": [2.74, 2.75], "bond_index_ICOBI": [0.1, 0.1]}}, "height_of_its_lowest_C_over_the_outermost_Si_and_Ti_ang": 1.84, "its_most_changed_bonds_free_and_adsorbed_ang": {"C–C": [[1.325, 1.518]], "C–H": [[1.083, 1.12], [1.084, 1.12], [1.083, 1.097], [1.084, 1.096]]}, "largest_move_in_the_slab_but_for_H_ang": {"Si": 0.24}, "shortest_distance_to_its_periodic_images_ang": 9.92}, "parts_of_the_energy_eV": {"straining_the_slab": 0.28, "straining_the_adsorbate": 3.28, "joining_the_two_in_those_shapes": -5.2}, "rVV10's_term_within_the_whole_eV": -0.24, "bader_charges_e": {"net_on_the_adsorbate's_atoms": -1.41, "at_its_closest_bonds_before_and_after": {"surface Si": [-0.66, 0.18], "adsorbate C (which had bonds to 1 C and 2 H)": [-0.03, -0.64], "surface Ti": [1.23, 1.25]}}, "dipole_of_the_free_adsorbate_debye": 0.0, "work_function_clean_and_covered_eV": [3.84, 3.71], "d_band_centre_of_the_clean_site_from_the_fermi_level_eV": {"Ti": 0.96}, "vibrations": {"about": "Harmonic and unscaled. The slab is fixed but for atoms bonded to the adsorbate (unless 6.5 or more times as heavy as their partner), so some modes are partly the slab's. The zero-point change is with all of it fixed. The adsorbed list has only modes with over 12% of their kinetic energy on the adsorbate. Modes against the surface are rough, and those under 100 cm⁻¹ aren't listed.", "free_per_cm": [3224, 3194, 3133, 3119, 1683, 1470, 1380, 1245, 1078, 973, 967, 831], "adsorbed_per_cm": [3013, 3007, 2753, 2740, 1437, 1420, 1192, 1180, 1048, 986, 945, 712, 666, 567, 560, 408, 306, 278, 278, 204, 202, 188, 186, 167, 138], "change_of_zero_point_energy_on_adsorption_eV": 0.03}, "other_relaxed_structures": [{"binding": "2 of its C are each bonded to 1 Si and 1 Ti of the surface; 2 of its H are each bonded to 1 Ti of the surface.", "closest_bonds": ["adsorbate C (which had bonds to 1 C and 2 H) to surface Si, 1.95 Å", "adsorbate C (which had bonds to 1 C and 2 H) to surface Si, 1.95 Å"], "energy_from_the_same_zero_eV": -1.35}], "structure": {"about": "In Å, from the slab's nearest atom, with z along the outward normal.", "cell_ang": [[12.547, 0.0, 0.0], [-1.763, 12.492, 0.0], [0.0, 0.0, 27.0]], "adsorbate": ["C -0.13 2.22 1.70", "C -0.59 0.77 1.70", "H -0.52 2.84 2.52", "H 0.98 2.24 1.89", "H -0.20 0.16 2.52", "H -1.70 0.75 1.89"], "nearest_atoms_of_the_slab": ["Si 0.00 0.00 0.00", "Si -0.72 2.99 0.00", "Ti 1.91 2.38 -0.13", "Ti -2.63 0.61 -0.13", "Si -1.63 -1.99 -0.13", "Si 0.91 4.99 -0.13", "Si 2.53 -0.13 -0.15", "Si -3.25 3.12 -0.15", "Ti -0.36 1.50 -2.15", "Ti -1.77 5.43 -0.19"]}}, "as_the_other_functionals_relaxed_it": {"rev-vdW-DF2": {"lattice_longer_by_percent": 0.6, "binding": "1 of its C is bonded to 1 Si of the surface; 1 of its C is bonded to 1 Si and 1 Ti of the surface.", "bond_from_its_C_to_Si_ang": 1.97}, "optB88-vdW": {"lattice_longer_by_percent": 1.0, "binding": "2 of its C are each bonded to 1 Si of the surface.", "bond_from_its_C_to_Si_ang": 1.97}, "RPBE": {"lattice_longer_by_percent": 1.3, "binding": "2 of its C are each bonded to 1 Si of the surface.", "bond_from_its_C_to_Si_ang": 1.99}}, "orbital_levels_from_the_vacuum_eV": {"about": "An empty level within 1.2 eV of the vacuum is left out.", "r²SCAN+rVV10": {"free_adsorbate": {"highest_filled": -6.95}}}, "runs_below": "They are those on the slab with its adsorbate, and any that ran out of memory. The references' had like inputs, and are left out with their warnings. The first steps were stopped after six on purpose, which the DFT code can call a failure.", "run_times": ["relaxations with a learned potential, and not DFT (102 atoms): 15 s on one shared H100.", "search for poses with the learned potential PET-MAD-S 1.6.0 and D3 (102 atoms): 823 s on 16 vCPUs (Intel Xeon).", "r²SCAN+rVV10 first steps from several poses in the DFT code, 3 runs (102 atoms): 186 to 1,568 s each on 8 vCPUs (AMD EPYC, Intel Xeon).", "r²SCAN+rVV10 forces at displaced structures, for vibrations, in the DFT code (102 atoms): 5,101 s on 8 vCPUs (AMD EPYC).", "r²SCAN+rVV10 single point, 2 runs (102 atoms): 196 to 818 s each on 16 vCPUs (AMD EPYC, Intel Xeon).", "rev-vdW-DF2 relaxation (102 atoms): 241 s on 8 vCPUs (Intel Xeon).", "rev-vdW-DF2 single point (102 atoms): 161 s on 16 vCPUs (Intel Xeon).", "vdW-DF2 relaxation (102 atoms): 1,267 s on 8 vCPUs (Intel Xeon).", "vdW-DF2 single point (102 atoms): 561 s on 16 vCPUs (Intel Xeon).", "optB88-vdW relaxation (102 atoms): 513 s on 8 vCPUs (Intel Xeon).", "optB88-vdW single point (102 atoms): 377 s on 16 vCPUs (Intel Xeon).", "RPBE relaxation (102 atoms): 342 s on 8 vCPUs (Intel Xeon).", "RPBE single point (102 atoms): 56 s on 16 vCPUs (AMD EPYC)."]}